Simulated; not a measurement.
{"kind": "a ferroelectric domain wall's energy and its barrier to moving", "material": "KNbO₃", "phase": "the tetragonal perovskite (P4mm), whose non-polar parent is cubic", "condition": "a bulk crystal strained across its polar axis, by −3% in both directions, with c relaxed, as in a film", "wall": "180° wall on (100)", "method": "Plane-wave PAW DFT at 0 K, with no applied field and no zero-point energy, in our DFT code, whose builds are named with the runs below. The main method is r²SCAN+rVV10, on whose forces the structures were relaxed. The periodic cell has 45 sites and two walls, and is 35 Å long. Its first two vectors are the single domain's, and its third was free, under that domain's own stress, so that the energies are enthalpies. The two domains were joined at a plane and relaxed, from 2 starts. The learned potential PET-MAD then relaxed 15 shaken or shifted copies of one wall, and found no other low form that passed our tests. The step is a climbing elastic band of 5 images, on which one wall moves by 3.85 Å to its next like place, everywhere at once. PET-MAD relaxed 4 starting paths, and DFT 1 of them, with steps that the potential proposed. All that was done again in r²SCAN and PBEsol, each from its own relaxed crystal. The values in LDA and HSE06 are single points on the main method's structures, which tend to agree better than separate relaxations would. In one test such points' barriers in the LDA and HSE06 changed by 15 mJ/m² with the cell's length, or about a fifth of a typical 180° wall's. Our DFT code's energies are on a 6×6×1 k-mesh through Γ, where the relaxations had it shifted, at a cutoff of 540 eV (510 in HSE06). Its search for lower electronic states was on for each of those points, which were closed shells, without spin. A real wall moves far more easily, by small nuclei and with the help of heat.", "numerical_checks": "In a few early wurtzites and PbTiO₃, VASP's wall energies and barriers on the same structures lay within 3% of these. In 19 walls a search three times as wide changed no energy by over 0.1%, and lowered no barrier by over 3.4 mJ/m² (7%). In short cells of 17 wurtzites and PbTiO₃ the RPA's wall energies lay 3 to 14% over r²SCAN's, and its barriers within 9%. In AgI, CuI and CuBr its energies were 25 to 290% higher, and its barriers up to 41%. In nine fluorites its energies lay within 3%, but for the Pbca wall's, which were about 10 mJ/m² (35 to 71%) lower, and its barriers were up to 54% higher. In longer cells GaN's values moved by under 1%, and the energy and barrier of PbTiO₃'s 90° wall by 1.5 and 11%.", "series": ["The 180° wall on (100), in bulk KNbO₃ that is strained across its polar axis, changing the biaxial strain"], "lab_check": "No measured barrier or binding energy was found, nor any directly measured wall energy, so those are unchecked. The check on walls' widths was missed. In the main method PbTiO₃'s 90° wall has a width 2ξ of 3.5 Å, against 10 to 15 Å imaged at room temperature (65 to 77% less), and its energy of 70 mJ/m² is 40% above an estimate from those images (both as quoted in arXiv:cond-mat/0109257). Its 180° wall on SrTiO₃'s lattice goes from −90% to +90% in 1.4 cells, against 2 to 3 (arXiv:2209.01912). BaTiO₃'s 90° wall couldn't be compared, since its unstrained tetragonal phase is unstable at 0 K. PbTiO₃'s c/a is 1.086 in the main method and 1.167 in plain r²SCAN, against 1.064 at room temperature (2 and 10% more; doi:10.1107/S2052520616005114). Fe paired with an oxygen vacancy pins walls more than Nb does, as the hardening of PZT suggests (PMC5458888).", "doubts": ["Some of these results are doubtful; see the notes after them."], "wall_energy_mJ_per_m2": {"r²SCAN+rVV10": 42.2, "r²SCAN": 54.4, "PBEsol": 43.8, "LDA": 42.4, "HSE06": 38.7}, "barrier_to_one_step_mJ_per_m2": {"r²SCAN+rVV10": 327.8, "r²SCAN": 574.0, "PBEsol": 369.5, "LDA": 318.0, "HSE06": 380.5}, "agreement": "The methods agree on the sign of the wall's energy, and span 29% of the largest value. The methods agree on the sign of the barrier, and span 45% of the largest value.", "frame": "The wall lies in the xy plane, with the domain A above it and B below, and a step moves it upwards, so that B grows. From the non-polar parent, A's cations are shifted against its anions towards +x, and B's towards −x, and at a 90° wall both towards +z as well. A row is a line of atoms along x.", "in_r²SCAN+rVV10": {"single_domain": {"lattice_Å": {"a": 3.851, "c": 4.283}, "tensile_stress_GPa": {"a": -10.3, "c": 0.0}, "change_of_polarisation_as_the_wall_passes_by_Berry_phases_µC_per_cm2": 123.7}, "expansion_across_the_wall_pm": 3, "offset_of_A's_Nb_lattice_from_B's_along_x_and_y_pm": [43, 0], "width_2ξ_of_a_tanh_profile_Å": 2.0, "largest_polar_shift_along_y_in_the_wall_Å": 0.0, "rows_across_the_wall": {"columns": "element, height above the wall (Å), shift along x (Å) from the middle of its 12 or 6 oxygens", "rows": ["K -7.7 -0.222", "Nb -5.8 -0.307", "K -3.9 -0.224", "Nb -1.9 -0.293", "K 0.0 0.000", "Nb 1.9 0.293", "K 3.8 0.224", "Nb 5.8 0.307", "K 7.7 0.222"]}, "bonds_and_charges": {"about": "An ion's neighbours are the counter-ions within 1.27 times the mean of its three shortest bonds.", "in_a_domain": {"Nb": {"ions_by_number_of_neighbours": {"5": 1}, "shortest_mean_longest_bond_Å": [1.82, 1.923, 1.949], "least_and_most_Bader_charge": [2.84, 2.84]}, "O": {"least_and_most_Bader_charge": [-1.24, -1.18]}, "K": {"ions_by_number_of_neighbours": {"12": 1}, "shortest_mean_longest_bond_Å": [2.724, 2.834, 3.043], "least_and_most_Bader_charge": [0.83, 0.83]}}, "within_2.9_Å_of_the_wall": {"Nb": {"ions_by_number_of_neighbours": {"5": 2}, "shortest_mean_longest_bond_Å": [1.823, 1.925, 1.951], "least_and_most_Bader_charge": [2.84, 2.84]}, "O": {"least_and_most_Bader_charge": [-1.24, -1.18]}, "K": {"ions_by_number_of_neighbours": {"12": 1}, "shortest_mean_longest_bond_Å": [2.739, 2.833, 2.958], "least_and_most_Bader_charge": [0.84, 0.84]}}, "the_same_at_the_top_of_the_step": {"K": {"ions_by_number_of_neighbours": {"12": 2}, "shortest_mean_longest_bond_Å": [2.714, 2.833, 3.013], "least_and_most_Bader_charge": [0.83, 0.83]}, "O": {"least_and_most_Bader_charge": [-1.28, -1.22]}, "Nb": {"ions_by_number_of_neighbours": {"6": 1}, "shortest_mean_longest_bond_Å": [1.925, 2.001, 2.143], "least_and_most_Bader_charge": [2.88, 2.88]}}}, "step": {"wall's_area_in_the_cell_Å2": 16.5, "images'_energies_meV": [0, 3, 1, 2, 39, 336, 0], "share_of_the_step's_dipole_by_formal_charges": [0.0, 0.0, 0.0, 0.0, 0.13, 0.5, 1.0], "furthest_move": "Nb, by 0.41 Å"}}, "in_r²SCAN": {"lattice_Å": {"a": 3.856, "c": 4.428}, "tensile_stress_GPa": {"a": -7.7, "c": 0.0}, "change_of_polarisation_as_the_wall_passes_by_Berry_phases_µC_per_cm2": 139.9, "width_2ξ_Å": 2.0}, "in_PBEsol": {"lattice_Å": {"a": 3.85, "c": 4.317}, "tensile_stress_GPa": {"a": -8.9, "c": 0.0}, "change_of_polarisation_as_the_wall_passes_by_Berry_phases_µC_per_cm2": 129.2, "width_2ξ_Å": 2.0}, "band_edges": {"about": "On the k-mesh, with the potentials lined up in the middles of the domains.", "r²SCAN+rVV10": {"gap_of_a_single_domain_eV": 2.193, "gap_of_the_cell_with_walls_eV": 2.179, "shifts_of_its_valence_and_conduction_edges_eV": [0.0, -0.01]}, "HSE06": {"gap_of_a_single_domain_eV": 3.133, "gap_of_the_cell_with_walls_eV": 3.116, "shifts_of_its_valence_and_conduction_edges_eV": [0.0, -0.01]}}, "structure_in_r²SCAN+rVV10": {"about": "The atoms within 5.5 Å of the plane where the domains were joined, in Å.", "cell": [[4.283, 0.0, 0.0], [0.0, 3.851, 0.0], [0.0, 0.0, 34.72]], "atoms": ["K -0.150 0.019 -3.861", "O 2.203 1.945 -3.861", "Nb 1.912 1.945 -1.933", "O 0.089 1.945 -1.940", "O 2.225 0.019 -1.919", "K -0.021 0.019 0.005", "O 2.121 1.945 0.005", "Nb 2.329 1.945 1.942", "O -0.131 1.945 1.949", "O 2.016 0.019 1.929", "K 0.108 0.019 3.870", "O 2.038 1.945 3.870"]}, "notes_on_the_results": {"doubts": ["In r²SCAN+rVV10: The band didn't fully converge, and the largest force at its top is 0.01 eV/Å.", "In r²SCAN: The band didn't fully converge, and the largest force at its top is 0.02 eV/Å.", "In PBEsol: The band didn't fully converge, and the largest force at its top is 0.03 eV/Å."]}, "run_times": ["r²SCAN+rVV10 relaxation of the unit cell in our DFT code, with starts or steps proposed by the learned potential PET-MAD, and its Berry phases, 2 runs (5 atoms): 40 to 91 s each on 8 vCPUs (AMD EPYC).", "r²SCAN+rVV10 relaxations and elastic bands of a clean wall in our DFT code, with starts or steps proposed by the learned potential PET-MAD (45 atoms): 823 s on 16 vCPUs (AMD EPYC).", "r²SCAN+rVV10 single points in our DFT code, with a search for lower electronic states (45 atoms): 140 s on 16 vCPUs (AMD EPYC).", "LDA single points in our DFT code, with a search for lower electronic states (45 atoms): 34 s on 16 vCPUs (AMD EPYC).", "HSE06 single points in our DFT code, with a search for lower electronic states (45 atoms): 40 s on one H200.", "r²SCAN relaxation of the unit cell in our DFT code, with starts or steps proposed by the learned potential PET-MAD, and its Berry phases, 2 runs (5 atoms): 39 to 125 s each on 8 vCPUs (AMD EPYC).", "r²SCAN relaxations and elastic bands of a clean wall in our DFT code, with starts or steps proposed by the learned potential PET-MAD (45 atoms): 915 s on 16 vCPUs (AMD EPYC).", "r²SCAN single points in our DFT code, with a search for lower electronic states (45 atoms): 203 s on 16 vCPUs (Intel Xeon).", "PBEsol relaxation of the unit cell in our DFT code, with starts or steps proposed by the learned potential PET-MAD, and its Berry phases, 2 runs (5 atoms): 43 to 55 s each on 8 vCPUs (AMD EPYC).", "PBEsol relaxations and elastic bands of a clean wall in our DFT code, with starts or steps proposed by the learned potential PET-MAD (45 atoms): 558 s on 16 vCPUs (AMD EPYC).", "PBEsol single points in our DFT code, with a search for lower electronic states (45 atoms): 44 s on 16 vCPUs (AMD EPYC)."]}